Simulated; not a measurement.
{"formula": "Cs3CuMn2Cl9", "space_group": "C2/m", "property": "magnetic ground state among collinear orders", "method": {"name": "r²SCAN+U+rVV10 (U = 1.7 eV on Mn)", "program": "dft", "known_error": "On oxides and halides with a U in our tests, it told rightly whether a magnet has a net moment or is an antiferromagnet in 158 of 184, missed measured ordered moments by 0.3 μB on average, and gave an order to 10 of 11 that really have none. Its competing phases and elements may have used any of our builds. Put on one zero, their energies agreed within 0.13 meV per atom in nine of ten, but about one magnetic run in fifty ended in another state."}, "notes": ["The moments are spins alone, and a site's is that within a sphere whose radius is about 0.4 of its atom's shortest bond.", "A label such as Cl4 counts that element's sites, in the structure's order.", "r²SCAN binds monovalent Cu in halides too weakly against divalent Cu and the metal, by 0.3 to 0.5 eV for each Cu atom in our tests against measurement. So it makes the real CuCl, CuBr and CuI unstable, and halides with less Cu too stable."], "caution": "Some of these results are doubtful; see the notes after them.", "values": {"magnetic_order": "antiferromagnetic", "kind_of_order_is_decided_in_this_method": true, "net_moment_μB_per_formula_unit": 0.0, "site_moments_μB": {"Cu": [0.5, -0.5], "Mn": [4.37, -4.37], "Cl4": [0.04, -0.04]}, "list_of_orders": [{"order": "parallel spins on Mn with Cu opposed", "energy_meV_per_magnetic_atom": 0}, {"order": "spins opposed in all of the Mn–Mn pairs at 5.09 Å and none at 6.99 Å", "energy_meV_per_magnetic_atom": 13.3}, {"order": "spins opposed in 5/6 of the Mn–Mn pairs at 5.09 Å and 1/3 at 6.99 Å", "energy_meV_per_magnetic_atom": 39}, {"order": "the ground state's order (spins opposed in 2/3 of the Mn–Mn pairs at 5.09 Å and 2/3 at 6.99 Å)", "energy_meV_per_magnetic_atom": 59}]}, "structure": {"cell": {"a": 12.5, "b": 7.022, "c": 8.732, "beta": 92.18}, "sites": [["Cs", "2a", 0, 0, 0], ["Cs", "4i", 0.3304, 0, 0.666], ["Cu", "2c", 0, 0, 0.5], ["Mn", "4i", 0.3364, 0, 0.1711], ["Cl", "2b", 0, 0.5, 0], ["Cl", "4e", 0.25, 0.25, 0], ["Cl", "4i", 0.1811, 0, 0.3293], ["Cl", "8j", 0.0747, 0.2384, 0.6611]], "relaxed_in": "r²SCAN+U+rVV10 (U = 1.7 eV on Mn)", "starting_structure": "a calculated one from the Alexandria database"}, "ground_state": {"method": "r²SCAN+U+rVV10", "program": "dft", "energy_above_hull_meV_per_atom": 15}, "notes_on_the_results": {"notes": ["By their coarse meshes of k-points, the list's energies can be several meV off.", "The crystal's relaxation began in space group P-3m1 with 15 atoms in the primitive cell, and didn't keep that symmetry.", "Spins are opposed in all of the Mn–Mn pairs at 5.04 Å and in none at 5.16 Å. The spins form alternating (010) layers, 3.5 Å apart. The pairs that Cl bridges at over 140° are Cu–Cl–Mn at 4.93 Å (177°) and 5.18 Å (178°), 2/3 opposed; and Mn–Cl–Mn at 5.04 Å (180°) and 5.16 Å (180°), 2/3 opposed.", "This is the lowest state found from ten collinear starts. The list's distances and energies, per Mn, are from rougher runs with fewer k-points, on the structure to which parallel spins first relaxed. With the two compared states relaxed and with the full k-points, this state lies 2.8 meV per Mn below the state whose large Mn spins are parallel. The list leaves out further states, from +64 up.", "This order ends lower than in the list, after a relaxation that strains the crystal by up to 3.1% and shifts atoms by up to 0.21 Å.", "Parallel spins gain 13.4 meV per Mn by a distortion that changes the crystal's symmetry, to which an opposed order led, and the comparison allows for that.", "The electrons with a U may settle in several states, and this is the lowest that a search found in this cell.", "The crystal has moments on Cu, which has no U, and in our tests on such compounds the gap in r²SCAN+U+rVV10 was typically a third of HSE06's."]}}